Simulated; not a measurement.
{"formula": "Y3Rh4Sn4", "space_group": "Immm", "property": "Mössbauer parameters", "of": {"nucleus": "119Sn"}, "method": {"name": "r²SCAN", "program": "dft", "known_error": "In our tests its isomer shifts missed 27 measured ones by 0.12 mm/s on average, and its splittings were typically a quarter off, and too large for tin(II)."}, "notes": ["The parameters are for atoms at rest. Velocities are for the γ ray of 23.87 keV. The splitting has the sign of eQVzz, for the excited level's tabulated quadrupole moment Q of −132 mb (Stone, IAEA, INDC(NDS)-0833, 2021). A site's number counts its element's sites in the structure's order.", "The isomer shift is against CaSnO₃ or SnO₂, from the density at the nucleus by a straight line that is fitted to the measured shifts of 27 sites. How well it ranks similar crystals hasn't been tested.", "Spin–orbit coupling is left out, which can move the gradients at and beside Sn. In our tests it moved some heavy elements' by next to nothing, and Bi's in Bi₂Se₃ by over half."], "values": {"sites": {"Sn1": {"isomer_shift_mm_per_s": 1.8, "quadrupole_splitting_mm_per_s": 1.98, "Vzz_1e21_V_per_m2": -22.8, "asymmetry": 0.56, "Vzz_axis": "along b"}, "Sn2": {"isomer_shift_mm_per_s": 1.64, "quadrupole_splitting_mm_per_s": -1.04, "Vzz_1e21_V_per_m2": 11.4, "asymmetry": 0.8, "Vzz_axis": "along a"}}, "mean_isomer_shift_mm_per_s": 1.72}, "structure": {"cell": {"a": 3.832, "b": 4.599, "c": 26.834}, "sites": [["Y", "2a", 0, 0, 0], ["Y", "4j", 0.5, 0, 0.3542], ["Rh", "4i", 0, 0, 0.2571], ["Rh", "4j", 0.5, 0, 0.0962], ["Sn", "4i", 0, 0, 0.4474], ["Sn", "4j", 0.5, 0, 0.1928]], "relaxed_in": "r²SCAN", "starting_structure": "a guess, made by putting other elements into a known structure and scaling its cell"}, "ground_state": {"method": "r²SCAN", "program": "dft", "energy_above_hull_meV_per_atom": 147, "magnetic_order": "none"}, "notes_on_the_results": {"notes": ["By Löwdin's projections, Sn1's valence shell holds 1.33 s and 2.99 p electrons, of which the p orbital along the axis of Vzz holds 1.12 electrons, and the two across it 0.93 each on average; Sn2's valence shell holds 1.33 s and 2.86 p electrons, of which the p orbital along the axis of Vzz holds 0.88 electrons, and the two across it 0.99 each on average. These counts move charge from anions to cations, so they compare only between sites with like neighbours, and to about 0.03 electron. In our tests an imbalance of under 0.2 electron followed the gradient poorly. In a few test crystals an s electron was worth about +3.6 mm/s of shift, and a p electron −0.4."]}, "run_times": {"this_property": ["r²SCAN single point with electric field gradients (11 atoms, 784 k-points): 14 s on 16 vCPUs (AMD EPYC).", "r²SCAN single point with electric field gradients (11 atoms, 392 k-points): 60 s on 4 vCPUs (Intel Xeon).", "r²SCAN single point (11 atoms, 392 k-points): 1.7 min on 4 vCPUs (Intel Xeon).", "Together these used 14 vCPU-minutes."]}}